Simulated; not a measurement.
{"material": "VNi₂ on InGaP₂(001)", "family": "metallic compounds on III–V and II–VI semiconductors", "design": {"semiconductor": "InGaP2", "face": "(001)", "contact": "VNi2"}, "name": "VNi₂ on InGaP₂(001)", "semiconductor": "InGaP2", "semiconductor_face": "(001)", "contact": "VNi2", "contact_structure": "relaxed from COD 1523674", "contact_space_group": "Immm", "spin": "none, so any magnetic order is left out", "terminating_element": null, "segregated_element": null, "method": "Periodic cells of alternating semiconductor and contact, each with two interfaces and its own orientation of the contact, which takes the strain. The learned potential PET-MAD chose each cell's endings and arrangement. Our DFT code then relaxed all but the semiconductor's middle in r²SCAN (PAW, 480 eV). A barrier joins r²SCAN's Fermi level to the bulk's HSE06 band edges through the electrostatic potential in that middle, with spin–orbit coupling in the valence edge. It and the interface energy are means of the cell's two interfaces. The interface energy is against the bulk semiconductor and the strained contact, whose strain energy is the learned potential's, at the chemical potentials given, which are in the middle of any range that is left free, and against the pure element for any added atoms. That with no reservoir has each cell at the potentials that favour it least, of those that the two crystals allow with the difference between the two mixed elements held as given. A relaxation has settled once its forces are under 0.12 eV/Å and the next step promises under 0.03 eV, or once they are under 0.35 eV/Å and two steps have gained under 0.03 eV.", "check_against_measurements": {"summary": "This method failed its comparison with measurements on such contacts. Against 47 published barriers of cleanly laid contacts on III–V crystals, nearly all pure metals and two on an antimony-covered face, it was 0.30 eV off (root mean square), and 0.19 eV too low on average. The difference between two contacts on one crystal was 0.22 eV off, which is worse than the 0.17 eV of predicting none, though the difference between two semiconductors under one metal did beat that. These compounds, the ordered alloys and interface energies are unchecked. So these values are this method's, and aren't known to be a real contact's.", "properties": {}}, "notes": ["every interface is clean and at 0 K; the search lets the outer 3 to 4 Å of each crystal mix, which for a reactive metal can take up most or all of the contact, as that may be only 11 Å thick", "the search is short and can miss the lowest arrangement, and the barriers have no image lowering or band bending", "the k-mesh is shifted to leave out the zone's centre, so states at a band's very edge aren't sampled; a negative barrier means that the Fermi level lies in the band, and its size is rough", "VASP supplied the band edges' small steps from the k-mesh to the true extrema, and the spin–orbit shift", "the two mixed elements' chemical potentials differ as the energies of formation of InP and GaP do, or as nearly as the contact allows", "InGaP₂ is an ordered crystal, which stands for the alloy with equal parts"], "caution": "Some of these results are doubtful; see the notes after them.", "electron_barrier_eV": 0.86, "hole_barrier_eV": 0.87, "hse06_band_gap_eV": 1.73, "interface_energy_J_per_m2": 0.39, "interface_energy_with_no_reservoir_J_per_m2": 0.66, "values_are": "means over the cells", "cells_without_a_result": 0, "barrier_standard_error_eV": 0.09, "barrier_standard_error_is": "from the difference between a cell's two interfaces", "chemical_potentials_against_the_elements_eV": {"In": -0.35, "Ga": -0.64, "P": -0.35, "V": -0.34, "Ni": -0.17}, "cells": [{"contact_face": "(013)", "contact_strains_percent": [1.2, -2.7], "area_angstrom2": 80.1, "formula": "Ga20In20Ni64P47V32", "electron_barrier_eV": 0.86, "hole_barrier_eV": 0.87, "interface_energy_J_per_m2": 0.25, "rough_electron_barriers_at_the_semiconductors_upper_and_lower_faces_from_the_field_in_its_middle_eV": [0.67, 1.06], "k_mesh": [4, 4, 1], "largest_force_eV_per_angstrom": 0.084, "relaxation_settled": true, "thickest_mixed_layer_angstrom": 1.8, "contact_atoms": 96, "contact_atoms_over_3.6_angstrom_from_the_semiconductors": 45, "structure_from_the_learned_potential": {"lattice_angstrom": [[4.002, 8.004, 0.0], [-8.004, 4.002, 0.0], [-2.916, 3.789, 37.131]], "species": ["V", "Ni", "V", "Ni", "Ni", "Ni", "Ni", "Ni", "V", "Ni", "Ni", "Ni", "V", "V", "Ni", "P", "P", "V", "V", "P", "P", "P", "Ni", "Ni", "Ni", "V", "Ni", "Ni", "Ni", "Ni", "P", "In", "In", "In", "In", "In", "P", "P", "P", "P", "P", "Ga", "Ga", "Ga", "Ga", "Ga", "P", "P", "P", "P", "P", "In", "In", "In", "In", "In", "P", "P", "P", "P", "P", "Ga", "Ga", "Ga", "Ga", "Ga", "P", "P", "P", "P", "P", "In", "In", "In", "In", "In", "P", "P", "P", "P", "P", "Ga", "Ga", "Ga", "Ga", "Ga", "P", "P", "P", "P", "P", "In", "In", "In", "In", "In", "P", "P", "P", "P", "P", "Ga", "Ga", "Ga", "Ga", "Ga", "Ni", "Ni", "V", "Ni", "Ni", "V", "Ni", "Ni", "P", "Ni", "P", "V", "V", "P", "P", "P", "P", "Ni", "V", "V", "Ni", "Ni", "Ni", "V", "V", "Ni", "Ni", "Ni", "Ni", "V", "Ni", "Ni", "Ni", "Ni", "Ni", "Ni", "Ni", "V", "V", "V", "V", "V", "Ni", "Ni", "Ni", "Ni", "Ni", "Ni", "Ni", "Ni", "Ni", "Ni", "V", "V", "V", "V", "V", "Ni", "Ni", "Ni", "Ni", "Ni", "Ni", "Ni", "Ni", "Ni", "Ni", "V", "V", "V", "V", "V", "Ni", "Ni", "Ni", "Ni", "Ni"], "cartesian_positions_angstrom": [[-3.791, 5.639, -14.516], [-2.701, 10.468, -14.51], [-6.255, 4.828, -14.562], [-4.274, 3.294, -14.515], [-5.123, 9.581, -14.436], [-2.453, 1.635, -14.482], [-1.931, 4.09, -14.433], [0.514, 4.843, -14.383], [3.394, 7.995, -14.498], [-0.874, 8.91, -14.439], [-0.075, 2.439, -14.366], [-3.198, 8.079, -14.418], [1.033, 7.281, -14.422], [-1.362, 6.508, -14.402], [-5.619, 7.16, -14.365], [-0.609, 4.159, -12.573], [-3.977, 7.31, -12.519], [-1.333, 10.622, -12.52], [-2.592, 2.829, -12.48], [0.136, 8.683, -12.489], [2.251, 6.39, -12.424], [-7.28, 4.11, -12.432], [-3.67, 9.666, -12.355], [-5.384, 5.516, -12.318], [-2.523, 5.446, -12.285], [1.803, 4.138, -12.248], [0.007, 6.271, -12.243], [2.342, 8.542, -12.252], [-1.9, 7.955, -12.018], [0.125, 2.183, -11.853], [-4.034, 4.081, -11.243], [-2.069, 9.711, -9.973], [-1.937, 6.384, -9.927], [-6.029, 6.422, -9.889], [-1.931, 1.885, -9.921], [1.97, 5.453, -9.785], [-4.002, 10.003, -8.34], [-3.985, 6.072, -8.375], [-0.008, 9.95, -8.395], [-0.013, 6.026, -8.298], [0.008, 2.011, -8.294], [-4.01, 4.002, -7.12], [-3.992, 8.009, -6.992], [0.027, 0.0, -7.017], [-0.048, 4.008, -6.985], [0.032, 8.034, -6.994], [-5.973, 3.998, -5.735], [1.99, 4.005, -5.711], [2.03, 8.003, -5.705], [-2.051, 4.001, -5.721], [-1.985, 8.006, -5.702], [-2.001, 10.005, -4.164], [-6.003, 6.003, -4.164], [2.001, 6.003, -4.164], [-2.001, 2.001, -4.164], [-2.001, 6.003, -4.164], [0.0, 10.005, -2.616], [-4.002, 6.003, -2.616], [-4.002, 10.005, -2.616], [0.0, 2.001, -2.616], [0.0, 6.003, -2.616], [-4.002, 4.002, -1.308], [-4.002, 8.004, -1.308], [0.0, 0.0, -1.308], [0.0, 4.002, -1.308], [0.0, 8.004, -1.308], [-6.003, 4.002, 0.0], [2.001, 4.002, 0.0], [2.001, 8.004, 0.0], [-2.001, 4.002, 0.0], [-2.001, 8.004, 0.0], [-2.001, 10.005, 1.549], [-6.003, 6.003, 1.549], [2.001, 6.003, 1.549], [-2.001, 2.001, 1.549], [-2.001, 6.003, 1.549], [0.0, 10.005, 3.098], [-4.002, 6.003, 3.098], [-4.002, 10.005, 3.098], [0.0, 2.001, 3.098], [0.0, 6.003, 3.098], [-4.002, 4.002, 4.406], [-4.002, 8.004, 4.406], [0.0, 0.0, 4.406], [0.0, 4.002, 4.406], [0.0, 8.004, 4.406], [-6.006, 4.045, 5.735], [2.0, 4.013, 5.742], [2.002, 7.99, 5.743], [-1.994, 3.931, 5.695], [-2.004, 8.0, 5.673], [-1.982, 5.964, 7.15], [-1.947, 9.999, 7.205], [-2.009, 1.972, 7.316], [1.994, 6.001, 7.323], [-6.002, 6.047, 7.335], [-3.941, 9.952, 8.798], [-0.074, 6.123, 8.792], [-3.909, 5.919, 8.807], [-0.02, 9.972, 8.851], [-0.016, 2.061, 8.931], [-3.31, 7.854, 9.997], [-4.652, 3.933, 10.005], [-7.331, 3.94, 10.056], [-0.566, 8.053, 10.153], [-0.581, 4.294, 10.152], [-4.024, 9.808, 11.031], [-3.32, 5.735, 11.184], [-0.165, 2.014, 11.314], [-5.944, 4.461, 12.009], [-1.979, 3.708, 12.146], [-2.074, 8.076, 12.181], [-4.61, 7.788, 12.258], [0.398, 4.571, 12.303], [-2.199, 1.447, 12.355], [-4.339, 2.31, 12.379], [2.24, 5.748, 12.362], [3.484, 7.806, 12.474], [0.478, 7.401, 12.55], [-2.552, 10.341, 12.596], [-6.404, 6.634, 12.555], [-1.397, 5.867, 12.653], [-3.893, 4.528, 12.836], [-4.336, 6.344, 14.33], [-0.523, 3.195, 14.351], [-3.787, 8.806, 14.42], [-6.813, 5.539, 14.39], [-1.912, 7.162, 14.491], [-1.207, 0.843, 14.49], [1.87, 4.057, 14.468], [-2.998, 2.413, 14.523], [-2.422, 4.781, 14.455], [2.328, 6.468, 14.484], [-0.016, 5.639, 14.5], [-3.321, 11.202, 14.528], [-1.432, 9.508, 14.614], [-4.988, 3.914, 14.526], [0.455, 8.041, 14.692], [-4.262, 10.133, 16.524], [-5.889, 2.93, 16.562], [1.356, 5.367, 16.522], [-3.489, 3.762, 16.508], [-1.057, 4.559, 16.475], [-2.962, 6.131, 16.516], [-0.52, 6.942, 16.608], [-5.38, 5.347, 16.485], [1.916, 7.77, 16.604], [-7.741, 4.559, 16.54], [-1.604, 2.187, 16.512], [0.805, 2.968, 16.456], [-0.0, 9.375, 16.626], [-4.782, 7.737, 16.488], [-2.406, 8.519, 16.573], [-3.389, 7.515, 18.606], [-0.986, 8.31, 18.639], [-5.798, 6.734, 18.537], [1.426, 9.123, 18.599], [-0.19, 1.934, 18.538], [-2.081, 3.526, 18.555], [0.342, 4.317, 18.543], [-4.466, 2.725, 18.609], [-5.227, 9.118, 18.575], [-2.837, 9.916, 18.625], [3.302, 7.515, 18.615], [-6.332, 4.33, 18.585], [0.899, 6.713, 18.615], [-3.946, 5.132, 18.56], [-1.53, 5.915, 18.587], [-2.545, 4.896, 20.611], [-0.115, 5.688, 20.615], [-4.922, 4.088, 20.61], [2.308, 6.494, 20.659], [-3.303, 11.302, 20.667], [-1.169, 0.903, 20.597], [-6.783, 5.702, 20.591], [0.432, 8.075, 20.655], [-4.392, 6.5, 20.637], [-1.982, 7.29, 20.698], [-3.833, 8.908, 20.692], [-1.441, 9.687, 20.702], [1.769, 4.11, 20.607], [-3.055, 2.475, 20.645], [-0.651, 3.3, 20.599]]}, "structure_relaxed_in_r2scan": {"lattice_angstrom": [[4.002, 8.004, 0.0], [-8.004, 4.002, 0.0], [-2.922, 3.827, 37.153]], "species": ["V", "Ni", "V", "Ni", "Ni", "Ni", "Ni", "Ni", "V", "Ni", "Ni", "Ni", "V", "V", "Ni", "P", "P", "V", "V", "P", "P", "P", "Ni", "Ni", "Ni", "V", "Ni", "Ni", "Ni", "Ni", "P", "In", "In", "In", "In", "In", "P", "P", "P", "P", "P", "Ga", "Ga", "Ga", "Ga", "Ga", "P", "P", "P", "P", "P", "In", "In", "In", "In", "In", "P", "P", "P", "P", "P", "Ga", "Ga", "Ga", "Ga", "Ga", "P", "P", "P", "P", "P", "In", "In", "In", "In", "In", "P", "P", "P", "P", "P", "Ga", "Ga", "Ga", "Ga", "Ga", "P", "P", "P", "P", "P", "In", "In", "In", "In", "In", "P", "P", "P", "P", "P", "Ga", "Ga", "Ga", "Ga", "Ga", "Ni", "Ni", "V", "Ni", "Ni", "V", "Ni", "Ni", "P", "Ni", "P", "V", "V", "P", "P", "P", "P", "Ni", "V", "V", "Ni", "Ni", "Ni", "V", "V", "Ni", "Ni", "Ni", "Ni", "V", "Ni", "Ni", "Ni", "Ni", "Ni", "Ni", "Ni", "V", "V", "V", "V", "V", "Ni", "Ni", "Ni", "Ni", "Ni", "Ni", "Ni", "Ni", "Ni", "Ni", "V", "V", "V", "V", "V", "Ni", "Ni", "Ni", "Ni", "Ni", "Ni", "Ni", "Ni", "Ni", "Ni", "V", "V", "V", "V", "V", "Ni", "Ni", "Ni", "Ni", "Ni"], "cartesian_positions_angstrom": [[-3.83, 5.571, -14.489], [-2.693, 10.406, -14.542], [-6.243, 4.785, -14.53], [-4.264, 3.228, -14.556], [-5.12, 9.55, -14.443], [-2.468, 1.596, -14.462], [-1.923, 4.071, -14.453], [0.526, 4.82, -14.379], [3.43, 7.97, -14.45], [-0.876, 8.846, -14.452], [-0.079, 2.422, -14.354], [-3.19, 8.034, -14.437], [1.047, 7.247, -14.445], [-1.371, 6.451, -14.418], [-5.611, 7.141, -14.366], [-0.599, 4.162, -12.565], [-3.95, 7.309, -12.546], [-1.333, 10.706, -12.551], [-2.639, 2.895, -12.487], [0.136, 8.749, -12.524], [2.28, 6.402, -12.439], [-7.284, 4.142, -12.373], [-3.665, 9.68, -12.364], [-5.394, 5.575, -12.288], [-2.497, 5.457, -12.276], [1.804, 4.142, -12.259], [0.053, 6.292, -12.282], [2.3, 8.556, -12.225], [-1.862, 7.97, -12.046], [0.104, 2.186, -11.836], [-4.049, 4.125, -11.195], [-2.06, 9.695, -9.998], [-1.948, 6.402, -9.931], [-6.036, 6.458, -9.89], [-1.938, 1.86, -9.914], [1.969, 5.487, -9.784], [-3.993, 10.009, -8.344], [-3.993, 6.084, -8.366], [-0.016, 9.945, -8.394], [-0.027, 6.016, -8.298], [0.011, 2.011, -8.286], [-4.013, 4.007, -7.12], [-3.993, 8.018, -6.99], [0.028, -0.004, -7.017], [-0.059, 4.01, -6.983], [0.026, 8.026, -6.998], [-5.975, 3.999, -5.73], [1.981, 4.009, -5.71], [2.028, 8.002, -5.707], [-2.058, 4.001, -5.717], [-1.986, 8.008, -5.697], [-2.001, 10.005, -4.164], [-6.003, 6.003, -4.164], [2.001, 6.003, -4.164], [-2.001, 2.001, -4.164], [-2.001, 6.003, -4.164], [0.0, 10.005, -2.616], [-4.002, 6.003, -2.616], [-4.002, 10.005, -2.616], [0.0, 2.001, -2.616], [0.0, 6.003, -2.616], [-4.002, 4.002, -1.308], [-4.002, 8.004, -1.308], [0.0, 0.0, -1.308], [0.0, 4.002, -1.308], [0.0, 8.004, -1.308], [-6.003, 4.002, 0.0], [2.001, 4.002, 0.0], [2.001, 8.004, 0.0], [-2.001, 4.002, 0.0], [-2.001, 8.004, 0.0], [-2.001, 10.005, 1.549], [-6.003, 6.003, 1.549], [2.001, 6.003, 1.549], [-2.001, 2.001, 1.549], [-2.001, 6.003, 1.549], [0.0, 10.005, 3.098], [-4.002, 6.003, 3.098], [-4.002, 10.005, 3.098], [0.0, 2.001, 3.098], [0.0, 6.003, 3.098], [-4.002, 4.002, 4.406], [-4.002, 8.004, 4.406], [0.0, 0.0, 4.406], [0.0, 4.002, 4.406], [0.0, 8.004, 4.406], [-6.006, 4.044, 5.732], [2.001, 4.025, 5.736], [1.999, 7.988, 5.735], [-1.99, 3.931, 5.696], [-2.004, 7.995, 5.672], [-1.974, 5.96, 7.156], [-1.932, 9.993, 7.202], [-2.008, 1.961, 7.312], [1.991, 6.007, 7.329], [-5.993, 6.055, 7.323], [-3.925, 9.967, 8.79], [-0.072, 6.126, 8.81], [-3.912, 5.924, 8.79], [-0.014, 9.996, 8.852], [-0.007, 2.096, 8.913], [-3.333, 7.842, 10.007], [-4.63, 3.968, 10.016], [-7.364, 3.952, 10.034], [-0.582, 8.083, 10.142], [-0.603, 4.321, 10.178], [-4.005, 9.822, 11.016], [-3.245, 5.736, 11.199], [-0.168, 2.034, 11.312], [-5.957, 4.444, 11.996], [-1.991, 3.69, 12.13], [-2.076, 8.057, 12.197], [-4.639, 7.781, 12.244], [0.411, 4.568, 12.317], [-2.189, 1.441, 12.362], [-4.319, 2.262, 12.416], [2.254, 5.754, 12.358], [3.487, 7.805, 12.456], [0.487, 7.377, 12.537], [-2.539, 10.313, 12.605], [-6.424, 6.632, 12.571], [-1.407, 5.847, 12.664], [-3.899, 4.495, 12.808], [-4.342, 6.348, 14.317], [-0.532, 3.214, 14.355], [-3.774, 8.812, 14.435], [-6.82, 5.546, 14.39], [-1.926, 7.168, 14.488], [-1.218, 0.839, 14.471], [1.861, 4.075, 14.481], [-3.004, 2.401, 14.546], [-2.433, 4.785, 14.436], [2.319, 6.463, 14.484], [-0.027, 5.646, 14.511], [-3.328, 11.206, 14.515], [-1.431, 9.524, 14.643], [-4.991, 3.92, 14.52], [0.447, 8.046, 14.687], [-4.262, 10.129, 16.52], [-5.895, 2.924, 16.561], [1.359, 5.363, 16.528], [-3.491, 3.762, 16.494], [-1.063, 4.565, 16.469], [-2.974, 6.125, 16.528], [-0.513, 6.952, 16.622], [-5.392, 5.331, 16.5], [1.916, 7.774, 16.596], [-7.74, 4.564, 16.54], [-1.603, 2.189, 16.52], [0.806, 2.971, 16.462], [-0.006, 9.378, 16.65], [-4.778, 7.72, 16.491], [-2.407, 8.503, 16.586], [-3.399, 7.513, 18.615], [-0.993, 8.303, 18.652], [-5.799, 6.736, 18.534], [1.428, 9.12, 18.602], [-0.187, 1.942, 18.536], [-2.09, 3.527, 18.569], [0.34, 4.324, 18.549], [-4.468, 2.724, 18.629], [-5.23, 9.121, 18.582], [-2.836, 9.919, 18.627], [3.307, 7.517, 18.619], [-6.332, 4.326, 18.601], [0.901, 6.716, 18.626], [-3.954, 5.127, 18.58], [-1.54, 5.908, 18.596], [-2.553, 4.903, 20.643], [-0.119, 5.693, 20.638], [-4.919, 4.09, 20.645], [2.309, 6.501, 20.671], [-3.308, 11.305, 20.677], [-1.172, 0.918, 20.591], [-6.778, 5.697, 20.595], [0.431, 8.084, 20.669], [-4.399, 6.498, 20.648], [-1.986, 7.285, 20.709], [-3.83, 8.907, 20.701], [-1.452, 9.693, 20.722], [1.773, 4.119, 20.611], [-3.062, 2.485, 20.663], [-0.654, 3.31, 20.609]]}}, {"contact_face": "(101)", "contact_strains_percent": [0.8, -2.9], "area_angstrom2": 96.1, "formula": "Ga24In24Ni86P55V35", "electron_barrier_eV": 0.72, "hole_barrier_eV": 1.02, "interface_energy_J_per_m2": 0.35, "k_mesh": [4, 2, 1], "largest_force_eV_per_angstrom": 0.068, "relaxation_settled": true, "thickest_mixed_layer_angstrom": 1.4, "contact_atoms": 121, "contact_atoms_over_3.6_angstrom_from_the_semiconductors": 64, "structure_from_the_learned_potential": {"lattice_angstrom": [[-8.004, 0.0, 0.0], [-4.002, -12.006, 0.0], [-0.466, 3.926, 37.714]], "species": ["Ni", "Ni", "Ni", "Ni", "Ni", "Ni", "Ni", "Ni", "Ni", "Ni", "Ni", "Ni", "Ni", "Ni", "V", "V", "V", "V", "V", "V", "V", "Ni", "Ni", "Ni", "Ni", "Ni", "Ni", "Ni", "Ni", "Ni", "Ni", "Ni", "Ni", "Ni", "P", "Ni", "P", "P", "P", "P", "P", "P", "Ni", "In", "In", "In", "In", "In", "In", "P", "P", "P", "P", "P", "P", "Ga", "Ga", "Ga", "Ga", "Ga", "Ga", "P", "P", "P", "P", "P", "P", "In", "In", "In", "In", "In", "In", "P", "P", "P", "P", "P", "P", "Ga", "Ga", "Ga", "Ga", "Ga", "Ga", "P", "P", "P", "P", "P", "P", "In", "In", "In", "In", "In", "In", "P", "P", "P", "P", "P", "P", "Ga", "Ga", "Ga", "Ga", "Ga", "Ga", "P", "P", "P", "P", "P", "P", "In", "In", "In", "In", "In", "In", "P", "P", "P", "P", "P", "P", "Ga", "Ga", "Ga", "Ga", "Ga", "Ni", "Ga", "P", "P", "P", "P", "P", "P", "Ni", "Ni", "Ni", "Ni", "Ni", "Ni", "Ni", "Ni", "Ni", "Ni", "Ni", "Ni", "Ni", "Ni", "V", "V", "V", "V", "V", "V", "V", "Ni", "Ni", "Ni", "Ni", "Ni", "Ni", "Ni", "Ni", "Ni", "Ni", "Ni", "Ni", "Ni", "Ni", "V", "V", "V", "V", "V", "V", "V", "Ni", "Ni", "Ni", "Ni", "Ni", "Ni", "Ni", "Ni", "Ni", "Ni", "Ni", "Ni", "Ni", "Ni", "V", "V", "V", "V", "V", "V", "V", "Ni", "Ni", "Ni", "Ni", "Ni", "Ni", "Ni", "Ni", "Ni", "Ni", "Ni", "Ni", "Ni", "Ni", "V", "V", "V", "V", "V", "V", "V"], "cartesian_positions_angstrom": [[-4.902, -8.618, -15.76], [-8.905, -3.45, -15.761], [-8.901, -6.903, -15.758], [-4.9, -5.183, -15.757], [-0.91, -0.034, -15.751], [-4.901, -1.74, -15.749], [-8.9, -10.33, -15.746], [-7.286, -8.624, -14.957], [-3.298, -3.452, -14.959], [-7.278, -1.744, -14.942], [-11.278, -10.326, -14.936], [-3.281, -6.918, -14.938], [-7.285, -5.166, -14.934], [-3.292, -0.034, -14.92], [-9.719, -5.164, -14.26], [-5.679, -6.909, -14.213], [-5.712, -10.308, -14.197], [-9.683, -8.622, -14.193], [-5.679, -3.46, -14.192], [-1.712, -1.764, -14.192], [-5.655, -0.034, -14.175], [-8.024, -6.932, -13.363], [-0.038, -0.025, -13.353], [-4.035, -5.165, -13.341], [-4.048, -8.629, -13.309], [-8.046, -3.423, -13.305], [-4.024, -1.793, -13.266], [-8.037, -10.291, -13.262], [-2.392, -0.034, -12.434], [-6.406, -1.71, -12.406], [-2.374, -6.841, -12.386], [-6.364, -5.206, -12.362], [-10.408, -10.344, -12.367], [-6.4, -8.528, -12.24], [-8.623, -5.172, -12.182], [-2.382, -3.61, -12.173], [-4.622, -6.906, -12.049], [-4.713, -10.354, -12.053], [-0.71, -1.697, -12.052], [-4.791, -3.497, -11.966], [-4.712, -0.044, -11.956], [-8.793, -8.587, -11.954], [-8.168, -6.788, -10.792], [-2.287, -5.392, -9.999], [-5.94, -1.946, -9.914], [-6.065, -9.633, -9.898], [-5.921, -5.937, -9.878], [-10.021, -10.05, -9.882], [-1.978, -2.38, -9.84], [-8.132, -6.102, -8.504], [-4.037, -9.957, -8.321], [-3.964, -1.961, -8.318], [-7.957, -2.01, -8.329], [-8.012, -10.038, -8.327], [-4.019, -5.95, -8.261], [-8.039, -8.009, -7.061], [-7.989, -4.049, -7.098], [-3.996, -8.0, -6.981], [-4.02, -3.948, -6.973], [-7.977, -12.0, -6.996], [0.005, 0.01, -7.026], [-9.998, -8.001, -5.71], [-1.976, -4.009, -5.74], [-6.031, -7.996, -5.735], [-6.027, -4.013, -5.721], [-9.995, -12.002, -5.723], [-5.981, -12.007, -5.711], [-10.005, -10.005, -4.164], [-2.001, -6.003, -4.164], [-6.003, -10.005, -4.164], [-6.003, -6.003, -4.164], [-6.003, -2.001, -4.164], [-2.001, -2.001, -4.164], [-8.004, -10.005, -2.616], [-8.004, -6.003, -2.616], [-4.002, -10.005, -2.616], [-4.002, -6.003, -2.616], [-4.002, -2.001, -2.616], [-8.004, -2.001, -2.616], [-8.004, -8.004, -1.308], [-8.004, -4.002, -1.308], [-4.002, -8.004, -1.308], [-4.002, -4.002, -1.308], [-8.004, -12.006, -1.308], [0.0, 0.0, -1.308], [-10.005, -8.004, 0.0], [-2.001, -4.002, 0.0], [-6.003, -8.004, 0.0], [-6.003, -4.002, 0.0], [-10.005, -12.006, 0.0], [-6.003, -12.006, 0.0], [-10.005, -10.005, 1.549], [-2.001, -6.003, 1.549], [-6.003, -10.005, 1.549], [-6.003, -6.003, 1.549], [-6.003, -2.001, 1.549], [-2.001, -2.001, 1.549], [-8.004, -10.005, 3.098], [-8.004, -6.003, 3.098], [-4.002, -10.005, 3.098], [-4.002, -6.003, 3.098], [-4.002, -2.001, 3.098], [-8.004, -2.001, 3.098], [-8.004, -8.004, 4.406], [-8.004, -4.002, 4.406], [-4.002, -8.004, 4.406], [-4.002, -4.002, 4.406], [-8.004, -12.006, 4.406], [0.0, 0.0, 4.406], [-10.03, -8.006, 5.712], [-2.018, -4.031, 5.703], [-5.966, -8.004, 5.728], [-5.996, -4.037, 5.721], [-10.024, -11.993, 5.704], [-5.978, -11.984, 5.727], [-6.062, -2.003, 7.205], [-2.051, -2.016, 7.205], [-10.077, -9.998, 7.268], [-2.115, -6.018, 7.279], [-5.814, -9.982, 7.308], [-5.891, -6.025, 7.317], [-7.953, -9.995, 8.637], [-8.025, -6.057, 8.681], [-4.064, -1.976, 8.748], [-8.066, -2.047, 8.774], [-3.98, -6.146, 9.04], [-3.89, -9.873, 9.134], [-8.056, -8.043, 9.951], [-8.074, -11.938, 9.956], [-8.082, -4.095, 9.996], [-4.065, -3.987, 10.082], [-0.051, -0.059, 10.16], [-3.617, -7.971, 10.437], [-10.22, -9.771, 11.456], [-6.303, -8.081, 11.668], [-6.353, -11.586, 11.695], [-6.336, -4.612, 11.703], [-2.308, -3.056, 11.718], [-6.313, -1.163, 11.735], [-2.373, -6.538, 11.768], [-4.768, -9.784, 12.074], [-4.721, -6.418, 12.141], [-8.675, -11.602, 12.212], [-8.698, -4.672, 12.216], [-0.694, -1.189, 12.211], [-4.687, -3.029, 12.217], [-8.665, -8.036, 12.239], [-7.064, -9.824, 13.004], [-7.046, -2.92, 13.042], [-11.062, -11.48, 13.044], [-7.018, -6.359, 13.045], [-3.03, -1.303, 13.042], [-3.048, -4.754, 13.044], [-3.082, -8.157, 13.087], [-5.423, -8.131, 13.912], [-9.429, -9.831, 13.924], [-5.422, -11.51, 13.912], [-5.419, -4.693, 13.939], [-1.417, -2.974, 13.945], [-5.422, -1.254, 13.954], [-9.417, -6.402, 13.967], [-7.82, -11.544, 14.659], [-7.814, -8.118, 14.667], [-7.816, -4.674, 14.679], [-7.823, -1.242, 14.683], [-3.813, -2.982, 14.682], [-3.824, -9.838, 14.694], [-3.822, -6.403, 14.703], [-2.203, -1.244, 15.493], [-6.207, -6.406, 15.498], [-6.209, -9.83, 15.492], [-10.209, -8.123, 15.501], [-6.204, -2.97, 15.505], [-10.205, -11.543, 15.503], [-2.201, -4.681, 15.512], [-4.594, -8.118, 16.33], [-8.591, -9.833, 16.317], [-4.593, -11.548, 16.334], [-4.582, -1.255, 16.332], [-8.588, -2.959, 16.334], [-4.588, -4.689, 16.336], [-8.585, -6.399, 16.333], [-6.987, -8.12, 17.111], [-10.991, -9.832, 17.118], [-6.987, -11.543, 17.11], [-6.983, -1.25, 17.116], [-2.981, -2.965, 17.116], [-6.984, -4.682, 17.114], [-2.981, -6.404, 17.117], [-9.393, -8.12, 17.924], [-5.392, -9.831, 17.925], [-9.392, -11.543, 17.928], [-1.39, -1.251, 17.93], [-5.39, -2.968, 17.93], [-9.392, -4.684, 17.929], [-5.393, -6.404, 17.926], [-3.787, -8.116, 18.727], [-7.791, -9.83, 18.721], [-11.79, -11.545, 18.734], [-3.786, -1.253, 18.732], [-7.788, -2.97, 18.731], [-3.786, -4.686, 18.726], [-7.79, -6.402, 18.719], [-6.185, -8.116, 19.527], [-10.187, -9.825, 19.532], [-6.185, -11.537, 19.528], [-6.182, -1.253, 19.532], [-2.179, -2.972, 19.531], [-6.184, -4.69, 19.528], [-2.181, -6.404, 19.53], [-8.593, -8.115, 20.342], [-4.589, -9.824, 20.343], [-8.596, -11.537, 20.338], [-0.591, -1.252, 20.348], [-4.592, -2.976, 20.343], [-8.591, -4.693, 20.338], [-4.589, -6.405, 20.344], [-2.989, -8.113, 21.128], [-6.992, -9.82, 21.121], [-10.989, -11.543, 21.124], [-2.993, -1.255, 21.112], [-6.991, -2.97, 21.123], [-2.983, -4.69, 21.119], [-6.989, -6.41, 21.118]]}, "structure_relaxed_in_r2scan": {"lattice_angstrom": [[-8.004, 0.0, 0.0], [-4.002, -12.006, 0.0], [-0.476, 3.922, 37.726]], "species": ["Ni", "Ni", "Ni", "Ni", "Ni", "Ni", "Ni", "Ni", "Ni", "Ni", "Ni", "Ni", "Ni", "Ni", "V", "V", "V", "V", "V", "V", "V", "Ni", "Ni", "Ni", "Ni", "Ni", "Ni", "Ni", "Ni", "Ni", "Ni", "Ni", "Ni", "Ni", "P", "Ni", "P", "P", "P", "P", "P", "P", "Ni", "In", "In", "In", "In", "In", "In", "P", "P", "P", "P", "P", "P", "Ga", "Ga", "Ga", "Ga", "Ga", "Ga", "P", "P", "P", "P", "P", "P", "In", "In", "In", "In", "In", "In", "P", "P", "P", "P", "P", "P", "Ga", "Ga", "Ga", "Ga", "Ga", "Ga", "P", "P", "P", "P", "P", "P", "In", "In", "In", "In", "In", "In", "P", "P", "P", "P", "P", "P", "Ga", "Ga", "Ga", "Ga", "Ga", "Ga", "P", "P", "P", "P", "P", "P", "In", "In", "In", "In", "In", "In", "P", "P", "P", "P", "P", "P", "Ga", "Ga", "Ga", "Ga", "Ga", "Ni", "Ga", "P", "P", "P", "P", "P", "P", "Ni", "Ni", "Ni", "Ni", "Ni", "Ni", "Ni", "Ni", "Ni", "Ni", "Ni", "Ni", "Ni", "Ni", "V", "V", "V", "V", "V", "V", "V", "Ni", "Ni", "Ni", "Ni", "Ni", "Ni", "Ni", "Ni", "Ni", "Ni", "Ni", "Ni", "Ni", "Ni", "V", "V", "V", "V", "V", "V", "V", "Ni", "Ni", "Ni", "Ni", "Ni", "Ni", "Ni", "Ni", "Ni", "Ni", "Ni", "Ni", "Ni", "Ni", "V", "V", "V", "V", "V", "V", "V", "Ni", "Ni", "Ni", "Ni", "Ni", "Ni", "Ni", "Ni", "Ni", "Ni", "Ni", "Ni", "Ni", "Ni", "V", "V", "V", "V", "V", "V", "V"], "cartesian_positions_angstrom": [[-4.902, -8.619, -15.766], [-8.904, -3.433, -15.77], [-8.902, -6.902, -15.762], [-4.899, -5.173, -15.762], [-0.915, -0.028, -15.751], [-4.903, -1.719, -15.755], [-8.901, -10.339, -15.754], [-7.286, -8.637, -14.95], [-3.302, -3.42, -14.956], [-7.276, -1.732, -14.929], [-11.28, -10.323, -14.926], [-3.282, -6.915, -14.923], [-7.28, -5.164, -14.935], [-3.286, -0.031, -14.89], [-9.7, -5.158, -14.284], [-5.676, -6.905, -14.242], [-5.71, -10.302, -14.19], [-9.685, -8.629, -14.212], [-5.684, -3.442, -14.212], [-1.708, -1.76, -14.183], [-5.663, -0.027, -14.184], [-8.013, -6.934, -13.382], [-0.041, -0.02, -13.344], [-4.021, -5.132, -13.348], [-4.036, -8.632, -13.296], [-8.024, -3.423, -13.306], [-4.02, -1.79, -13.246], [-8.029, -10.276, -13.248], [-2.398, -0.024, -12.4], [-6.428, -1.7, -12.406], [-2.368, -6.825, -12.391], [-6.356, -5.24, -12.357], [-10.423, -10.36, -12.363], [-6.398, -8.492, -12.221], [-8.623, -5.178, -12.2], [-2.358, -3.616, -12.146], [-4.599, -6.883, -12.09], [-4.738, -10.357, -12.035], [-0.727, -1.702, -12.04], [-4.838, -3.496, -11.972], [-4.735, -0.032, -11.952], [-8.841, -8.575, -11.974], [-8.162, -6.81, -10.796], [-2.271, -5.393, -10.012], [-5.943, -1.937, -9.934], [-6.051, -9.557, -9.872], [-5.921, -6.126, -9.875], [-10.021, -10.02, -9.891], [-1.975, -2.422, -9.819], [-8.146, -6.086, -8.487], [-4.032, -9.964, -8.322], [-3.978, -1.959, -8.328], [-7.956, -2.019, -8.334], [-8.015, -10.033, -8.335], [-4.017, -5.977, -8.277], [-8.045, -8.007, -7.06], [-7.983, -4.055, -7.099], [-3.987, -8.012, -6.98], [-4.029, -3.958, -6.993], [-7.981, -11.999, -7.006], [0.007, 0.001, -7.032], [-9.999, -8.003, -5.697], [-1.984, -4.01, -5.741], [-6.03, -7.995, -5.732], [-6.026, -4.011, -5.712], [-9.996, -12.002, -5.717], [-5.984, -12.006, -5.712], [-10.005, -10.005, -4.164], [-2.001, -6.003, -4.164], [-6.003, -10.005, -4.164], [-6.003, -6.003, -4.164], [-6.003, -2.001, -4.164], [-2.001, -2.001, -4.164], [-8.004, -10.005, -2.616], [-8.004, -6.003, -2.616], [-4.002, -10.005, -2.616], [-4.002, -6.003, -2.616], [-4.002, -2.001, -2.616], [-8.004, -2.001, -2.616], [-8.004, -8.004, -1.308], [-8.004, -4.002, -1.308], [-4.002, -8.004, -1.308], [-4.002, -4.002, -1.308], [-8.004, -12.006, -1.308], [0.0, 0.0, -1.308], [-10.005, -8.004, 0.0], [-2.001, -4.002, 0.0], [-6.003, -8.004, 0.0], [-6.003, -4.002, 0.0], [-10.005, -12.006, 0.0], [-6.003, -12.006, 0.0], [-10.005, -10.005, 1.549], [-2.001, -6.003, 1.549], [-6.003, -10.005, 1.549], [-6.003, -6.003, 1.549], [-6.003, -2.001, 1.549], [-2.001, -2.001, 1.549], [-8.004, -10.005, 3.098], [-8.004, -6.003, 3.098], [-4.002, -10.005, 3.098], [-4.002, -6.003, 3.098], [-4.002, -2.001, 3.098], [-8.004, -2.001, 3.098], [-8.004, -8.004, 4.406], [-8.004, -4.002, 4.406], [-4.002, -8.004, 4.406], [-4.002, -4.002, 4.406], [-8.004, -12.006, 4.406], [0.0, 0.0, 4.406], [-10.027, -8.008, 5.713], [-2.016, -4.033, 5.698], [-5.963, -8.0, 5.728], [-5.993, -4.036, 5.719], [-10.023, -11.986, 5.705], [-5.973, -11.977, 5.73], [-6.056, -2.001, 7.208], [-2.044, -2.02, 7.205], [-10.068, -9.999, 7.285], [-2.11, -6.018, 7.284], [-5.79, -9.977, 7.319], [-5.871, -6.02, 7.326], [-7.931, -9.979, 8.639], [-8.011, -6.067, 8.683], [-4.055, -1.95, 8.748], [-8.059, -2.074, 8.773], [-3.962, -6.124, 9.047], [-3.874, -9.899, 9.156], [-8.049, -8.043, 9.97], [-8.054, -11.912, 9.965], [-8.055, -4.119, 10.007], [-4.041, -3.955, 10.076], [-0.073, -0.095, 10.152], [-3.61, -7.97, 10.42], [-10.222, -9.753, 11.452], [-6.294, -8.078, 11.68], [-6.337, -11.576, 11.698], [-6.32, -4.633, 11.709], [-2.299, -3.054, 11.713], [-6.303, -1.171, 11.739], [-2.338, -6.517, 11.793], [-4.784, -9.774, 12.068], [-4.733, -6.436, 12.14], [-8.696, -11.588, 12.208], [-8.722, -4.691, 12.213], [-0.68, -1.171, 12.208], [-4.687, -3.04, 12.21], [-8.664, -8.042, 12.251], [-7.092, -9.832, 12.989], [-7.07, -2.928, 13.029], [-11.08, -11.462, 13.044], [-7.041, -6.355, 13.045], [-3.05, -1.303, 13.024], [-3.078, -4.761, 13.055], [-3.093, -8.147, 13.084], [-5.436, -8.128, 13.927], [-9.437, -9.837, 13.937], [-5.424, -11.514, 13.923], [-5.424, -4.692, 13.957], [-1.433, -2.964, 13.945], [-5.434, -1.26, 13.957], [-9.428, -6.393, 14.004], [-7.822, -11.548, 14.644], [-7.816, -8.126, 14.655], [-7.823, -4.655, 14.671], [-7.832, -1.241, 14.672], [-3.821, -2.973, 14.675], [-3.833, -9.835, 14.684], [-3.834, -6.41, 14.704], [-2.207, -1.239, 15.488], [-6.217, -6.408, 15.499], [-6.214, -9.834, 15.491], [-10.216, -8.132, 15.494], [-6.21, -2.965, 15.505], [-10.215, -11.548, 15.5], [-2.212, -4.664, 15.506], [-4.59, -8.121, 16.342], [-8.588, -9.84, 16.321], [-4.588, -11.544, 16.342], [-4.579, -1.254, 16.333], [-8.586, -2.955, 16.339], [-4.587, -4.684, 16.337], [-8.588, -6.399, 16.32], [-6.984, -8.119, 17.116], [-10.991, -9.836, 17.125], [-6.982, -11.551, 17.121], [-6.982, -1.249, 17.13], [-2.98, -2.956, 17.128], [-6.982, -4.678, 17.122], [-2.978, -6.4, 17.121], [-9.402, -8.118, 17.92], [-5.398, -9.831, 17.934], [-9.397, -11.548, 17.931], [-1.395, -1.25, 17.937], [-5.397, -2.965, 17.937], [-9.398, -4.676, 17.928], [-5.398, -6.403, 17.93], [-3.794, -8.112, 18.73], [-7.801, -9.825, 18.708], [-11.8, -11.545, 18.746], [-3.795, -1.252, 18.74], [-7.792, -2.966, 18.742], [-3.794, -4.684, 18.723], [-7.801, -6.4, 18.705], [-6.196, -8.113, 19.524], [-10.192, -9.823, 19.527], [-6.197, -11.534, 19.532], [-6.188, -1.251, 19.538], [-2.187, -2.973, 19.535], [-6.193, -4.695, 19.526], [-2.191, -6.4, 19.523], [-8.608, -8.112, 20.327], [-4.608, -9.818, 20.336], [-8.609, -11.529, 20.331], [-0.609, -1.246, 20.344], [-4.61, -2.976, 20.34], [-8.606, -4.701, 20.332], [-4.606, -6.405, 20.336], [-3.006, -8.109, 21.123], [-7.007, -9.813, 21.128], [-10.998, -11.532, 21.128], [-3.003, -1.249, 21.141], [-7.005, -2.973, 21.128], [-2.997, -4.692, 21.126], [-7.003, -6.413, 21.128]]}}, {"contact_face": "(010)", "contact_strains_percent": [1.2, 0.8], "area_angstrom2": 96.1, "formula": "Ga25In24Ni79P54V36", "electron_barrier_eV": 0.91, "hole_barrier_eV": 0.82, "interface_energy_J_per_m2": 0.47, "k_mesh": [4, 2, 1], "largest_force_eV_per_angstrom": 0.07, "relaxation_settled": true, "thickest_mixed_layer_angstrom": 2.1, "contact_atoms": 115, "contact_atoms_over_3.6_angstrom_from_the_semiconductors": 54, "structure_from_the_learned_potential": {"lattice_angstrom": [[-8.004, 0.0, 0.0], [-4.002, -12.006, 0.0], [0.801, -3.082, 37.306]], "species": ["V", "V", "V", "Ni", "Ni", "V", "Ni", "Ni", "Ni", "Ni", "Ni", "Ni", "Ni", "V", "Ni", "P", "P", "V", "P", "V", "Ni", "Ni", "V", "P", "Ni", "Ni", "Ni", "Ni", "Ni", "Ni", "Ni", "P", "P", "In", "In", "In", "In", "In", "In", "P", "P", "P", "P", "P", "P", "Ga", "Ga", "Ga", "Ga", "Ga", "Ga", "P", "P", "P", "P", "P", "P", "In", "In", "In", "In", "In", "In", "P", "P", "P", "P", "P", "P", "Ga", "Ga", "Ga", "Ga", "Ga", "Ga", "P", "P", "P", "P", "P", "P", "In", "In", "In", "In", "In", "In", "P", "P", "P", "P", "P", "P", "Ga", "Ga", "Ga", "Ga", "Ga", "Ga", "P", "P", "P", "P", "P", "P", "In", "In", "In", "In", "In", "In", "P", "P", "P", "P", "P", "P", "Ga", "Ga", "Ga", "Ga", "Ga", "Ga", "Ni", "Ga", "Ni", "Ni", "P", "Ni", "Ni", "P", "Ni", "V", "V", "Ni", "Ni", "Ni", "V", "Ni", "P", "P", "P", "P", "Ni", "Ni", "Ni", "V", "Ni", "Ni", "V", "Ni", "Ni", "Ni", "Ni", "V", "Ni", "V", "V", "Ni", "Ni", "Ni", "Ni", "Ni", "V", "V", "V", "V", "V", "Ni", "Ni", "Ni", "Ni", "Ni", "Ni", "Ni", "Ni", "Ni", "Ni", "V", "V", "V", "V", "V", "Ni", "Ni", "Ni", "Ni", "Ni", "Ni", "Ni", "Ni", "Ni", "Ni", "V", "V", "V", "V", "V", "Ni", "Ni", "Ni", "Ni", "Ni", "Ni", "Ni", "Ni", "Ni", "Ni", "V", "V", "V", "V", "V", "Ni", "Ni", "Ni", "Ni", "Ni"], "cartesian_positions_angstrom": [[-3.331, -0.024, -14.44], [-8.138, -9.602, -14.363], [-9.042, -7.1, -14.337], [-8.195, -1.655, -14.38], [-6.537, -6.394, -14.35], [-2.635, -2.384, -14.377], [-4.964, -3.143, -14.329], [-7.346, -3.99, -14.334], [-5.702, -8.811, -14.258], [-5.773, -0.801, -14.271], [-10.564, -10.452, -14.212], [-5.009, -11.272, -14.246], [-4.137, -5.608, -14.208], [-1.727, -4.653, -14.22], [-3.306, -8.031, -14.023], [-5.684, -4.737, -12.848], [-7.561, -7.769, -12.678], [-6.551, -2.447, -12.663], [-8.083, -0.477, -12.561], [-4.163, -9.95, -12.474], [-4.188, -1.452, -12.486], [-3.519, -3.825, -12.474], [-5.174, -7.182, -12.446], [-8.169, -11.198, -12.433], [-7.83, -5.572, -12.43], [-2.497, -6.15, -12.367], [-9.443, -9.298, -12.281], [-1.444, -2.285, -12.333], [-6.629, -9.601, -12.2], [-6.08, -11.92, -11.93], [-10.152, -11.817, -11.892], [-9.466, -4.309, -11.688], [-3.113, -8.038, -11.602], [-5.884, -1.82, -10.078], [-6.022, -6.402, -9.994], [-2.051, -1.591, -9.929], [-5.929, -10.214, -9.863], [-10.032, -10.309, -9.836], [-2.093, -6.063, -9.764], [-7.952, -1.96, -8.448], [-7.98, -6.052, -8.374], [-4.01, -1.952, -8.346], [-7.985, -10.014, -8.335], [-4.114, -5.953, -8.279], [-3.993, -10.017, -8.252], [-8.012, -8.022, -7.019], [-7.99, -3.956, -7.113], [-4.013, -7.975, -6.993], [-4.004, -3.942, -7.005], [-7.993, -11.997, -6.995], [0.02, -0.052, -7.002], [-10.006, -8.003, -5.713], [-1.974, -3.998, -5.746], [-6.017, -8.008, -5.708], [-6.022, -3.993, -5.732], [-9.991, -12.009, -5.701], [-5.99, -12.014, -5.708], [-10.005, -10.005, -4.164], [-2.001, -6.003, -4.164], [-6.003, -10.005, -4.164], [-6.003, -6.003, -4.164], [-6.003, -2.001, -4.164], [-2.001, -2.001, -4.164], [-8.004, -10.005, -2.616], [-8.004, -6.003, -2.616], [-4.002, -10.005, -2.616], [-4.002, -6.003, -2.616], [-4.002, -2.001, -2.616], [-8.004, -2.001, -2.616], [-8.004, -8.004, -1.308], [-8.004, -4.002, -1.308], [-4.002, -8.004, -1.308], [-4.002, -4.002, -1.308], [-8.004, -12.006, -1.308], [0.0, 0.0, -1.308], [-10.005, -8.004, 0.0], [-2.001, -4.002, 0.0], [-6.003, -8.004, 0.0], [-6.003, -4.002, 0.0], [-10.005, -12.006, 0.0], [-6.003, -12.006, 0.0], [-10.005, -10.005, 1.549], [-2.001, -6.003, 1.549], [-6.003, -10.005, 1.549], [-6.003, -6.003, 1.549], [-6.003, -2.001, 1.549], [-2.001, -2.001, 1.549], [-8.004, -10.005, 3.098], [-8.004, -6.003, 3.098], [-4.002, -10.005, 3.098], [-4.002, -6.003, 3.098], [-4.002, -2.001, 3.098], [-8.004, -2.001, 3.098], [-8.004, -8.004, 4.406], [-8.004, -4.002, 4.406], [-4.002, -8.004, 4.406], [-4.002, -4.002, 4.406], [-8.004, -12.006, 4.406], [0.0, 0.0, 4.406], [-9.995, -7.995, 5.672], [-2.004, -3.965, 5.696], [-6.006, -7.976, 5.771], [-6.009, -4.097, 5.722], [-10.005, -12.05, 5.707], [-5.999, -11.969, 5.714], [-9.991, -10.002, 7.183], [-6.049, -2.095, 7.215], [-9.954, -5.984, 7.195], [-2.084, -1.956, 7.252], [-5.901, -9.989, 7.312], [-5.997, -6.011, 7.435], [-8.056, -1.937, 8.745], [-7.984, -10.078, 8.792], [-4.085, -2.117, 8.812], [-3.875, -6.062, 8.85], [-3.873, -9.863, 8.86], [-8.09, -6.045, 8.909], [-4.744, -0.017, 9.853], [-11.664, -11.92, 10.006], [-8.365, -8.122, 10.081], [-3.138, -7.917, 10.211], [-3.422, -4.252, 10.288], [-8.49, -3.534, 10.41], [-9.121, -5.736, 10.943], [-1.814, -1.052, 11.086], [-4.062, -1.93, 11.141], [-6.057, -0.36, 11.777], [-6.143, -2.58, 11.922], [-3.484, -6.232, 12.075], [-7.059, -7.779, 12.099], [-5.662, -6.159, 12.222], [-4.55, -11.413, 12.247], [-8.162, -10.223, 12.276], [-9.466, -8.09, 12.362], [-3.812, -8.691, 12.396], [-7.269, -4.562, 12.4], [-4.752, -4.089, 12.407], [-2.322, -3.348, 12.417], [-8.136, -2.091, 12.486], [-10.519, -10.442, 12.604], [-5.867, -9.572, 12.617], [-3.509, -0.793, 13.016], [-9.601, -5.575, 13.057], [-6.54, -11.129, 14.117], [-8.012, -6.4, 14.186], [-9.044, -11.838, 14.16], [-5.12, -7.707, 14.208], [-1.747, -1.523, 14.173], [-4.149, -2.436, 14.215], [-7.381, -0.583, 14.269], [-7.419, -8.789, 14.28], [-2.591, -7.155, 14.314], [-3.296, -4.73, 14.301], [-8.859, -3.872, 14.292], [-6.544, -3.025, 14.338], [-9.762, -9.475, 14.404], [-5.709, -5.365, 14.447], [-4.204, -10.167, 14.437], [-5.735, -1.44, 15.976], [-10.573, -11.082, 16.048], [-4.905, -3.84, 16.08], [-4.149, -6.275, 16.059], [-3.393, -8.647, 16.06], [-2.527, -3.059, 16.039], [-3.365, -0.704, 15.991], [-9.723, -5.49, 16.05], [-8.942, -7.883, 16.089], [-8.151, -10.323, 16.069], [-8.159, -2.236, 15.999], [-4.999, -11.886, 15.974], [-7.352, -4.67, 16.055], [-6.578, -7.093, 16.049], [-5.811, -9.474, 16.032], [-8.945, -3.852, 17.772], [-1.745, -1.45, 17.768], [-8.148, -6.275, 17.793], [-7.363, -8.693, 17.802], [-6.553, -11.089, 17.777], [-5.751, -5.47, 17.788], [-6.553, -3.032, 17.769], [-4.975, -7.896, 17.8], [-4.184, -10.294, 17.786], [-7.365, -0.657, 17.78], [-3.336, -4.67, 17.778], [-4.151, -2.242, 17.776], [-2.554, -7.077, 17.786], [-9.778, -9.49, 17.773], [-8.966, -11.885, 17.773], [-4.154, -6.279, 19.505], [-4.949, -3.851, 19.491], [-3.354, -8.687, 19.519], [-10.546, -11.074, 19.538], [-5.744, -1.447, 19.527], [-8.975, -7.906, 19.517], [-9.762, -5.476, 19.503], [-8.18, -10.298, 19.54], [-3.357, -0.647, 19.534], [-2.555, -3.04, 19.487], [-6.563, -7.086, 19.523], [-7.353, -4.666, 19.496], [-5.765, -9.493, 19.548], [-4.952, -11.873, 19.546], [-8.155, -2.253, 19.512], [-7.381, -8.673, 21.271], [-8.161, -6.283, 21.231], [-6.557, -11.075, 21.285], [-1.716, -1.457, 21.274], [-8.951, -3.874, 21.205], [-4.1, -10.311, 21.293], [-4.939, -7.889, 21.214], [-7.33, -0.67, 21.33], [-6.561, -3.045, 21.226], [-5.767, -5.452, 21.211], [-9.798, -9.469, 21.325], [-2.563, -7.09, 21.266], [-8.999, -11.874, 21.35], [-4.174, -2.266, 21.27], [-3.392, -4.671, 21.218]]}, "structure_relaxed_in_r2scan": {"lattice_angstrom": [[-8.004, 0.0, 0.0], [-4.002, -12.006, 0.0], [0.807, -3.073, 37.321]], "species": ["V", "V", "V", "Ni", "Ni", "V", "Ni", "Ni", "Ni", "Ni", "Ni", "Ni", "Ni", "V", "Ni", "P", "P", "V", "P", "V", "Ni", "Ni", "V", "P", "Ni", "Ni", "Ni", "Ni", "Ni", "Ni", "Ni", "P", "P", "In", "In", "In", "In", "In", "In", "P", "P", "P", "P", "P", "P", "Ga", "Ga", "Ga", "Ga", "Ga", "Ga", "P", "P", "P", "P", "P", "P", "In", "In", "In", "In", "In", "In", "P", "P", "P", "P", "P", "P", "Ga", "Ga", "Ga", "Ga", "Ga", "Ga", "P", "P", "P", "P", "P", "P", "In", "In", "In", "In", "In", "In", "P", "P", "P", "P", "P", "P", "Ga", "Ga", "Ga", "Ga", "Ga", "Ga", "P", "P", "P", "P", "P", "P", "In", "In", "In", "In", "In", "In", "P", "P", "P", "P", "P", "P", "Ga", "Ga", "Ga", "Ga", "Ga", "Ga", "Ni", "Ga", "Ni", "Ni", "P", "Ni", "Ni", "P", "Ni", "V", "V", "Ni", "Ni", "Ni", "V", "Ni", "P", "P", "P", "P", "Ni", "Ni", "Ni", "V", "Ni", "Ni", "V", "Ni", "Ni", "Ni", "Ni", "V", "Ni", "V", "V", "Ni", "Ni", "Ni", "Ni", "Ni", "V", "V", "V", "V", "V", "Ni", "Ni", "Ni", "Ni", "Ni", "Ni", "Ni", "Ni", "Ni", "Ni", "V", "V", "V", "V", "V", "Ni", "Ni", "Ni", "Ni", "Ni", "Ni", "Ni", "Ni", "Ni", "Ni", "V", "V", "V", "V", "V", "Ni", "Ni", "Ni", "Ni", "Ni", "Ni", "Ni", "Ni", "Ni", "Ni", "V", "V", "V", "V", "V", "Ni", "Ni", "Ni", "Ni", "Ni"], "cartesian_positions_angstrom": [[-3.368, -0.019, -14.415], [-8.152, -9.642, -14.331], [-9.049, -7.089, -14.327], [-8.216, -1.678, -14.382], [-6.545, -6.405, -14.341], [-2.65, -2.355, -14.394], [-4.963, -3.137, -14.346], [-7.36, -3.998, -14.365], [-5.708, -8.812, -14.249], [-5.798, -0.819, -14.295], [-10.558, -10.484, -14.219], [-5.025, -11.278, -14.235], [-4.112, -5.622, -14.211], [-1.715, -4.631, -14.206], [-3.293, -8.05, -13.994], [-5.679, -4.75, -12.888], [-7.526, -7.76, -12.713], [-6.582, -2.468, -12.666], [-8.092, -0.5, -12.548], [-4.18, -9.94, -12.479], [-4.19, -1.452, -12.5], [-3.515, -3.84, -12.506], [-5.173, -7.212, -12.414], [-8.158, -11.194, -12.359], [-7.834, -5.557, -12.44], [-2.494, -6.164, -12.374], [-9.457, -9.294, -12.294], [-1.46, -2.296, -12.328], [-6.639, -9.594, -12.173], [-6.081, -11.915, -11.915], [-10.146, -11.85, -11.926], [-9.478, -4.316, -11.65], [-3.104, -8.035, -11.563], [-5.88, -1.816, -10.078], [-6.028, -6.368, -9.987], [-2.022, -1.618, -9.926], [-5.932, -10.215, -9.862], [-10.035, -10.329, -9.868], [-2.087, -6.051, -9.761], [-7.939, -1.968, -8.44], [-7.982, -6.045, -8.367], [-3.995, -1.967, -8.356], [-7.992, -10.01, -8.353], [-4.113, -5.954, -8.288], [-3.984, -10.01, -8.274], [-8.011, -8.02, -7.026], [-7.992, -3.958, -7.102], [-4.013, -7.976, -7.002], [-4.004, -3.95, -7.008], [-7.991, -11.999, -7.014], [0.024, -0.048, -7.013], [-10.008, -8.002, -5.716], [-1.978, -3.994, -5.74], [-6.016, -8.008, -5.708], [-6.019, -3.993, -5.728], [-9.988, -12.008, -5.705], [-5.988, -12.009, -5.711], [-10.005, -10.005, -4.164], [-2.001, -6.003, -4.164], [-6.003, -10.005, -4.164], [-6.003, -6.003, -4.164], [-6.003, -2.001, -4.164], [-2.001, -2.001, -4.164], [-8.004, -10.005, -2.616], [-8.004, -6.003, -2.616], [-4.002, -10.005, -2.616], [-4.002, -6.003, -2.616], [-4.002, -2.001, -2.616], [-8.004, -2.001, -2.616], [-8.004, -8.004, -1.308], [-8.004, -4.002, -1.308], [-4.002, -8.004, -1.308], [-4.002, -4.002, -1.308], [-8.004, -12.006, -1.308], [0.0, 0.0, -1.308], [-10.005, -8.004, 0.0], [-2.001, -4.002, 0.0], [-6.003, -8.004, 0.0], [-6.003, -4.002, 0.0], [-10.005, -12.006, 0.0], [-6.003, -12.006, 0.0], [-10.005, -10.005, 1.549], [-2.001, -6.003, 1.549], [-6.003, -10.005, 1.549], [-6.003, -6.003, 1.549], [-6.003, -2.001, 1.549], [-2.001, -2.001, 1.549], [-8.004, -10.005, 3.098], [-8.004, -6.003, 3.098], [-4.002, -10.005, 3.098], [-4.002, -6.003, 3.098], [-4.002, -2.001, 3.098], [-8.004, -2.001, 3.098], [-8.004, -8.004, 4.406], [-8.004, -4.002, 4.406], [-4.002, -8.004, 4.406], [-4.002, -4.002, 4.406], [-8.004, -12.006, 4.406], [0.0, 0.0, 4.406], [-9.995, -7.994, 5.673], [-2.007, -3.963, 5.698], [-6.009, -7.971, 5.763], [-6.008, -4.094, 5.722], [-10.004, -12.046, 5.712], [-5.999, -11.962, 5.716], [-9.988, -9.999, 7.192], [-6.029, -2.094, 7.222], [-9.96, -5.982, 7.202], [-2.08, -1.95, 7.248], [-5.903, -9.979, 7.308], [-5.994, -6.016, 7.435], [-8.047, -1.944, 8.746], [-7.977, -10.068, 8.799], [-4.065, -2.116, 8.825], [-3.877, -6.05, 8.854], [-3.881, -9.844, 8.848], [-8.091, -6.046, 8.897], [-4.711, -0.009, 9.856], [-11.694, -11.911, 9.984], [-8.327, -8.107, 10.099], [-3.184, -7.914, 10.241], [-3.43, -4.22, 10.279], [-8.537, -3.524, 10.425], [-9.122, -5.76, 10.921], [-1.841, -1.013, 11.142], [-4.062, -1.872, 11.183], [-6.085, -0.341, 11.736], [-6.119, -2.542, 12.009], [-3.507, -6.242, 12.114], [-7.001, -7.774, 12.081], [-5.684, -6.119, 12.215], [-4.542, -11.39, 12.214], [-8.165, -10.189, 12.212], [-9.432, -8.126, 12.379], [-3.804, -8.692, 12.437], [-7.306, -4.557, 12.412], [-4.762, -4.095, 12.383], [-2.307, -3.365, 12.424], [-8.141, -2.084, 12.466], [-10.511, -10.448, 12.599], [-5.873, -9.576, 12.636], [-3.517, -0.829, 13.068], [-9.586, -5.573, 13.059], [-6.523, -11.142, 14.093], [-7.98, -6.424, 14.162], [-9.066, -11.796, 14.126], [-5.133, -7.684, 14.212], [-1.73, -1.543, 14.187], [-4.16, -2.486, 14.228], [-7.395, -0.549, 14.234], [-7.415, -8.824, 14.254], [-2.606, -7.163, 14.306], [-3.294, -4.742, 14.306], [-8.851, -3.864, 14.307], [-6.558, -3.014, 14.353], [-9.782, -9.469, 14.407], [-5.7, -5.351, 14.433], [-4.183, -10.192, 14.442], [-5.734, -1.427, 15.965], [-10.568, -11.086, 16.052], [-4.912, -3.847, 16.112], [-4.149, -6.28, 16.068], [-3.395, -8.642, 16.06], [-2.539, -3.067, 16.054], [-3.371, -0.696, 15.979], [-9.711, -5.508, 16.05], [-8.93, -7.896, 16.076], [-8.147, -10.344, 16.053], [-8.171, -2.239, 16.02], [-5.013, -11.886, 15.98], [-7.353, -4.676, 16.064], [-6.578, -7.104, 16.049], [-5.821, -9.484, 16.03], [-8.944, -3.85, 17.784], [-1.749, -1.442, 17.778], [-8.144, -6.288, 17.801], [-7.359, -8.699, 17.812], [-6.553, -11.093, 17.791], [-5.75, -5.483, 17.801], [-6.556, -3.023, 17.769], [-4.97, -7.918, 17.811], [-4.182, -10.295, 17.783], [-7.364, -0.65, 17.781], [-3.331, -4.674, 17.795], [-4.157, -2.229, 17.784], [-2.548, -7.088, 17.797], [-9.779, -9.495, 17.768], [-8.969, -11.886, 17.782], [-4.148, -6.288, 19.514], [-4.954, -3.848, 19.484], [-3.347, -8.695, 19.529], [-10.541, -11.073, 19.543], [-5.75, -1.44, 19.536], [-8.976, -7.923, 19.519], [-9.757, -5.485, 19.516], [-8.18, -10.307, 19.558], [-3.359, -0.637, 19.554], [-2.555, -3.031, 19.5], [-6.564, -7.092, 19.527], [-7.359, -4.667, 19.496], [-5.765, -9.507, 19.56], [-4.946, -11.878, 19.558], [-8.161, -2.243, 19.515], [-7.38, -8.682, 21.276], [-8.158, -6.288, 21.23], [-6.552, -11.067, 21.31], [-1.716, -1.456, 21.301], [-8.962, -3.869, 21.208], [-4.087, -10.318, 21.316], [-4.924, -7.901, 21.245], [-7.329, -0.671, 21.344], [-6.577, -3.049, 21.243], [-5.77, -5.459, 21.205], [-9.796, -9.47, 21.329], [-2.56, -7.092, 21.28], [-8.998, -11.874, 21.377], [-4.183, -2.266, 21.269], [-3.4, -4.664, 21.215]]}}, {"contact_face": "(103)", "contact_strains_percent": [1.3, 1.0], "area_angstrom2": 96.1, "formula": "Ga24In25Ni75P54V38", "electron_barrier_eV": 0.94, "hole_barrier_eV": 0.79, "interface_energy_J_per_m2": 0.5, "rough_electron_barriers_at_the_semiconductors_upper_and_lower_faces_from_the_field_in_its_middle_eV": [0.63, 1.25], "k_mesh": [6, 2, 1], "largest_force_eV_per_angstrom": 0.096, "relaxation_settled": true, "thickest_mixed_layer_angstrom": 2.0, "contact_atoms": 113, "contact_atoms_over_3.6_angstrom_from_the_semiconductors": 54, "structure_from_the_learned_potential": {"lattice_angstrom": [[4.002, 4.002, 0.0], [-12.006, 12.006, 0.0], [3.002, -1.698, 37.018]], "species": ["V", "Ni", "Ni", "Ni", "Ni", "V", "Ni", "Ni", "Ni", "Ni", "Ni", "V", "Ni", "V", "V", "P", "P", "P", "V", "Ni", "Ni", "Ni", "V", "Ni", "Ni", "Ni", "V", "Ni", "V", "P", "Ni", "P", "P", "In", "In", "In", "In", "In", "In", "P", "P", "P", "P", "P", "P", "Ga", "Ga", "Ga", "Ga", "Ga", "Ga", "P", "P", "P", "P", "P", "P", "In", "In", "In", "In", "In", "In", "P", "P", "P", "P", "P", "P", "Ga", "Ga", "Ga", "Ga", "Ga", "Ga", "P", "P", "P", "P", "P", "P", "In", "In", "In", "In", "In", "In", "P", "P", "P", "P", "P", "P", "Ga", "Ga", "Ga", "Ga", "Ga", "Ga", "P", "P", "P", "P", "P", "P", "In", "In", "In", "In", "In", "In", "P", "P", "P", "P", "P", "P", "Ga", "Ga", "Ga", "Ga", "Ga", "Ga", "Ni", "Ni", "Ni", "In", "Ni", "V", "V", "P", "Ni", "Ni", "Ni", "V", "P", "P", "V", "P", "P", "P", "V", "Ni", "Ni", "Ni", "Ni", "Ni", "Ni", "Ni", "Ni", "Ni", "Ni", "V", "V", "V", "V", "Ni", "Ni", "Ni", "Ni", "Ni", "V", "V", "V", "V", "V", "Ni", "Ni", "Ni", "Ni", "Ni", "Ni", "Ni", "Ni", "Ni", "Ni", "V", "V", "V", "V", "V", "Ni", "Ni", "Ni", "Ni", "Ni", "Ni", "Ni", "Ni", "Ni", "Ni", "V", "V", "V", "V", "V", "Ni", "Ni", "Ni", "Ni", "Ni", "Ni", "Ni", "Ni", "Ni", "Ni", "V", "V", "V", "V", "V", "Ni", "Ni", "Ni", "Ni", "Ni"], "cartesian_positions_angstrom": [[-0.667, 7.264, -14.374], [-10.161, 10.555, -14.296], [-1.311, 4.868, -14.269], [-4.632, 11.222, -14.18], [-3.787, 5.693, -14.229], [-9.475, 12.897, -14.179], [-2.127, 2.524, -14.193], [3.451, 3.526, -14.164], [-2.995, 8.097, -14.165], [-7.05, 12.18, -14.081], [-5.386, 8.868, -14.075], [-6.204, 6.481, -14.067], [0.278, 1.851, -14.034], [-7.828, 9.456, -14.015], [1.015, 4.146, -14.024], [-7.861, 14.003, -12.821], [-3.119, 4.104, -12.796], [-8.546, 11.194, -12.576], [-2.127, 6.314, -12.551], [-1.27, 8.796, -12.443], [0.279, 5.955, -12.407], [-4.397, 7.161, -12.393], [-3.89, 9.586, -12.336], [2.064, 2.463, -12.313], [-6.32, 10.628, -12.336], [2.822, 5.114, -12.284], [-10.755, 12.065, -12.242], [-5.91, 13.47, -12.146], [-0.944, 3.568, -12.132], [-4.541, 11.878, -12.036], [-6.463, 8.155, -11.971], [1.14, 4.15, -11.353], [-2.727, 7.918, -11.023], [-5.863, 6.366, -10.074], [-6.054, 9.777, -9.93], [-10.069, 13.58, -9.878], [-1.903, 2.268, -9.83], [-1.847, 5.514, -9.853], [-10.091, 10.432, -9.818], [-3.959, 10.061, -8.439], [-3.964, 5.966, -8.394], [-8.03, 10.048, -8.34], [-8.077, 14.002, -8.306], [0.067, 6.015, -8.285], [0.04, 1.976, -8.232], [-8.022, 8.008, -7.058], [-7.972, 12.017, -7.003], [-4.056, 4.02, -7.014], [-3.962, 8.03, -7.119], [-0.035, -0.018, -6.976], [0.039, 4.004, -6.987], [-5.984, 12.008, -5.703], [-9.997, 11.994, -5.707], [-2.031, 8.006, -5.712], [-5.983, 8.008, -5.763], [2.001, 3.999, -5.663], [-2.012, 4.011, -5.722], [-6.003, 10.005, -4.164], [-10.005, 10.005, -4.164], [-2.001, 6.003, -4.164], [-6.003, 6.003, -4.164], [-10.005, 14.007, -4.164], [-2.001, 2.001, -4.164], [-4.002, 10.005, -2.616], [-8.004, 10.005, -2.616], [0.0, 6.003, -2.616], [-4.002, 6.003, -2.616], [-8.004, 14.007, -2.616], [0.0, 2.001, -2.616], [-8.004, 8.004, -1.308], [-8.004, 12.006, -1.308], [-4.002, 4.002, -1.308], [-4.002, 8.004, -1.308], [0.0, 0.0, -1.308], [0.0, 4.002, -1.308], [-6.003, 12.006, 0.0], [-10.005, 12.006, 0.0], [-2.001, 8.004, 0.0], [-6.003, 8.004, 0.0], [2.001, 4.002, 0.0], [-2.001, 4.002, 0.0], [-6.003, 10.005, 1.549], [-10.005, 10.005, 1.549], [-2.001, 6.003, 1.549], [-6.003, 6.003, 1.549], [-10.005, 14.007, 1.549], [-2.001, 2.001, 1.549], [-4.002, 10.005, 3.098], [-8.004, 10.005, 3.098], [0.0, 6.003, 3.098], [-4.002, 6.003, 3.098], [-8.004, 14.007, 3.098], [0.0, 2.001, 3.098], [-8.004, 8.004, 4.406], [-8.004, 12.006, 4.406], [-4.002, 4.002, 4.406], [-4.002, 8.004, 4.406], [0.0, 0.0, 4.406], [0.0, 4.002, 4.406], [-6.024, 12.01, 5.773], [-9.993, 12.004, 5.718], [-1.995, 7.977, 5.737], [-6.024, 8.057, 5.686], [2.01, 3.954, 5.68], [-1.984, 4.001, 5.718], [1.984, 5.948, 7.183], [-5.996, 6.059, 7.178], [-9.922, 14.0, 7.264], [-6.05, 9.977, 7.33], [-1.898, 5.971, 7.323], [-6.054, 14.052, 7.309], [0.021, 1.961, 8.679], [-4.016, 5.964, 8.715], [-3.986, 9.981, 8.82], [-8.098, 9.998, 8.919], [0.192, 5.899, 9.001], [-8.02, 14.129, 8.989], [-0.768, 8.005, 9.847], [-7.333, 12.098, 9.996], [-0.561, 3.81, 10.008], [-3.404, 7.851, 10.057], [-4.581, 11.903, 10.182], [0.116, 0.243, 10.25], [-5.098, 9.492, 10.727], [-2.744, 2.958, 10.804], [-8.236, 10.174, 11.244], [-2.876, 5.293, 11.833], [-1.819, 7.629, 12.012], [-6.154, 11.418, 12.172], [-8.172, 14.508, 12.25], [-6.66, 8.944, 12.246], [-10.857, 12.896, 12.289], [-3.648, 10.848, 12.282], [-0.644, 3.915, 12.315], [2.445, 5.38, 12.356], [-8.687, 12.171, 12.374], [1.446, 3.124, 12.406], [-4.523, 7.884, 12.421], [-5.598, 5.744, 12.559], [0.054, 6.338, 12.564], [-5.8, 13.645, 12.74], [-7.822, 10.444, 13.948], [-3.065, 8.867, 14.042], [-5.397, 9.722, 14.022], [-2.336, 3.218, 14.053], [-10.359, 11.281, 14.064], [0.052, 2.367, 14.087], [-1.5, 5.643, 14.077], [3.33, 4.024, 14.154], [-4.766, 12.077, 14.117], [-3.882, 6.424, 14.156], [-7.242, 12.819, 14.149], [0.934, 4.782, 14.169], [-9.514, 13.697, 14.215], [-0.644, 8.074, 14.217], [-6.303, 7.376, 14.212], [-6.345, 11.236, 15.834], [-7.923, 14.426, 15.886], [-1.541, 1.63, 15.862], [-3.109, 4.82, 15.866], [-4.706, 8.09, 15.834], [-9.512, 9.66, 15.836], [-11.153, 12.826, 15.917], [-0.756, 4.022, 15.846], [-2.329, 7.238, 15.882], [-3.921, 10.464, 15.868], [-7.125, 8.908, 15.843], [-8.75, 11.991, 15.866], [1.664, 3.225, 15.904], [0.083, 6.432, 15.879], [-5.525, 5.67, 15.879], [-7.942, 10.427, 17.621], [-9.541, 13.612, 17.591], [0.829, 4.823, 17.61], [-0.76, 8.04, 17.602], [-6.345, 7.265, 17.592], [-7.126, 12.81, 17.596], [3.25, 4.031, 17.621], [-2.353, 3.218, 17.634], [-3.936, 6.457, 17.595], [-5.537, 9.656, 17.623], [-4.728, 12.061, 17.603], [-10.325, 11.216, 17.615], [0.049, 2.435, 17.629], [-1.544, 5.634, 17.621], [-3.138, 8.858, 17.619], [-9.558, 9.635, 19.369], [-11.15, 12.815, 19.328], [-0.793, 4.021, 19.353], [-2.382, 7.231, 19.369], [-3.954, 10.441, 19.361], [-8.722, 12.049, 19.332], [1.659, 3.207, 19.338], [0.015, 6.437, 19.351], [-5.579, 5.622, 19.372], [-7.144, 8.831, 19.397], [-6.331, 11.25, 19.387], [-7.928, 14.422, 19.337], [-1.565, 1.618, 19.379], [-3.182, 4.848, 19.357], [-4.748, 8.023, 19.372], [-7.162, 12.899, 21.15], [3.278, 3.972, 21.073], [-2.423, 3.245, 21.083], [-3.99, 6.394, 21.153], [-5.523, 9.608, 21.105], [-10.355, 11.28, 21.08], [0.043, 2.389, 21.034], [-1.619, 5.629, 21.122], [-3.211, 8.795, 21.148], [-4.79, 12.043, 21.109], [-7.971, 10.498, 21.092], [-9.515, 13.608, 21.092], [0.79, 4.802, 21.059], [-0.784, 8.013, 21.13], [-6.361, 7.191, 21.133]]}, "structure_relaxed_in_r2scan": {"lattice_angstrom": [[4.002, 4.002, 0.0], [-12.006, 12.006, 0.0], [3.061, -1.681, 37.005]], "species": ["V", "Ni", "Ni", "Ni", "Ni", "V", "Ni", "Ni", "Ni", "Ni", "Ni", "V", "Ni", "V", "V", "P", "P", "P", "V", "Ni", "Ni", "Ni", "V", "Ni", "Ni", "Ni", "V", "Ni", "V", "P", "Ni", "P", "P", "In", "In", "In", "In", "In", "In", "P", "P", "P", "P", "P", "P", "Ga", "Ga", "Ga", "Ga", "Ga", "Ga", "P", "P", "P", "P", "P", "P", "In", "In", "In", "In", "In", "In", "P", "P", "P", "P", "P", "P", "Ga", "Ga", "Ga", "Ga", "Ga", "Ga", "P", "P", "P", "P", "P", "P", "In", "In", "In", "In", "In", "In", "P", "P", "P", "P", "P", "P", "Ga", "Ga", "Ga", "Ga", "Ga", "Ga", "P", "P", "P", "P", "P", "P", "In", "In", "In", "In", "In", "In", "P", "P", "P", "P", "P", "P", "Ga", "Ga", "Ga", "Ga", "Ga", "Ga", "Ni", "Ni", "Ni", "In", "Ni", "V", "V", "P", "Ni", "Ni", "Ni", "V", "P", "P", "V", "P", "P", "P", "V", "Ni", "Ni", "Ni", "Ni", "Ni", "Ni", "Ni", "Ni", "Ni", "Ni", "V", "V", "V", "V", "Ni", "Ni", "Ni", "Ni", "Ni", "V", "V", "V", "V", "V", "Ni", "Ni", "Ni", "Ni", "Ni", "Ni", "Ni", "Ni", "Ni", "Ni", "V", "V", "V", "V", "V", "Ni", "Ni", "Ni", "Ni", "Ni", "Ni", "Ni", "Ni", "Ni", "Ni", "V", "V", "V", "V", "V", "Ni", "Ni", "Ni", "Ni", "Ni", "Ni", "Ni", "Ni", "Ni", "Ni", "V", "V", "V", "V", "V", "Ni", "Ni", "Ni", "Ni", "Ni"], "cartesian_positions_angstrom": [[-0.679, 7.261, -14.342], [-10.145, 10.56, -14.265], [-1.303, 4.883, -14.269], [-4.625, 11.264, -14.102], [-3.818, 5.701, -14.215], [-9.5, 12.892, -14.169], [-2.12, 2.518, -14.192], [3.432, 3.546, -14.139], [-3.017, 8.112, -14.178], [-7.088, 12.149, -14.081], [-5.372, 8.905, -14.052], [-6.208, 6.498, -14.105], [0.261, 1.856, -14.033], [-7.818, 9.489, -14.036], [0.987, 4.144, -14.01], [-7.845, 13.976, -12.846], [-3.093, 4.113, -12.811], [-8.572, 11.174, -12.566], [-2.154, 6.341, -12.549], [-1.3, 8.801, -12.436], [0.32, 5.994, -12.388], [-4.442, 7.191, -12.406], [-3.817, 9.638, -12.334], [2.083, 2.486, -12.318], [-6.342, 10.602, -12.33], [2.829, 5.135, -12.263], [-10.805, 12.077, -12.254], [-5.921, 13.403, -12.139], [-0.937, 3.611, -12.1], [-4.59, 11.829, -11.883], [-6.527, 8.152, -11.974], [1.149, 4.162, -11.341], [-2.775, 7.89, -11.01], [-5.864, 6.332, -10.079], [-6.033, 9.79, -9.92], [-10.057, 13.568, -9.893], [-1.908, 2.292, -9.828], [-1.82, 5.477, -9.883], [-10.07, 10.443, -9.832], [-3.941, 10.046, -8.431], [-3.939, 5.95, -8.405], [-8.025, 10.04, -8.342], [-8.063, 14.002, -8.324], [0.074, 6.008, -8.282], [0.049, 1.979, -8.239], [-8.022, 8.001, -7.054], [-7.968, 12.018, -7.009], [-4.051, 4.015, -7.014], [-3.961, 8.008, -7.115], [-0.027, -0.019, -6.986], [0.046, 4.002, -6.984], [-5.986, 12.008, -5.702], [-9.995, 11.996, -5.709], [-2.027, 8.004, -5.71], [-5.983, 8.007, -5.764], [2.01, 3.998, -5.664], [-2.008, 4.012, -5.721], [-6.003, 10.005, -4.164], [-10.005, 10.005, -4.164], [-2.001, 6.003, -4.164], [-6.003, 6.003, -4.164], [-10.005, 14.007, -4.164], [-2.001, 2.001, -4.164], [-4.002, 10.005, -2.616], [-8.004, 10.005, -2.616], [0.0, 6.003, -2.616], [-4.002, 6.003, -2.616], [-8.004, 14.007, -2.616], [0.0, 2.001, -2.616], [-8.004, 8.004, -1.308], [-8.004, 12.006, -1.308], [-4.002, 4.002, -1.308], [-4.002, 8.004, -1.308], [0.0, 0.0, -1.308], [0.0, 4.002, -1.308], [-6.003, 12.006, 0.0], [-10.005, 12.006, 0.0], [-2.001, 8.004, 0.0], [-6.003, 8.004, 0.0], [2.001, 4.002, 0.0], [-2.001, 4.002, 0.0], [-6.003, 10.005, 1.549], [-10.005, 10.005, 1.549], [-2.001, 6.003, 1.549], [-6.003, 6.003, 1.549], [-10.005, 14.007, 1.549], [-2.001, 2.001, 1.549], [-4.002, 10.005, 3.098], [-8.004, 10.005, 3.098], [0.0, 6.003, 3.098], [-4.002, 6.003, 3.098], [-8.004, 14.007, 3.098], [0.0, 2.001, 3.098], [-8.004, 8.004, 4.406], [-8.004, 12.006, 4.406], [-4.002, 4.002, 4.406], [-4.002, 8.004, 4.406], [0.0, 0.0, 4.406], [0.0, 4.002, 4.406], [-6.028, 12.006, 5.779], [-9.995, 12.007, 5.716], [-2.0, 7.986, 5.737], [-6.027, 8.055, 5.68], [2.009, 3.961, 5.682], [-1.983, 4.007, 5.716], [1.971, 5.956, 7.187], [-5.994, 6.066, 7.187], [-9.921, 14.002, 7.267], [-6.051, 9.964, 7.338], [-1.901, 5.982, 7.327], [-6.072, 14.056, 7.313], [0.012, 1.976, 8.674], [-4.019, 5.963, 8.721], [-3.979, 9.946, 8.816], [-8.115, 9.983, 8.917], [0.182, 5.902, 9.005], [-8.037, 14.141, 9.011], [-0.774, 8.01, 9.854], [-7.342, 12.1, 9.978], [-0.585, 3.833, 9.987], [-3.386, 7.805, 10.079], [-4.576, 11.9, 10.146], [0.038, 0.273, 10.261], [-5.035, 9.519, 10.752], [-2.715, 2.918, 10.83], [-8.283, 10.191, 11.238], [-2.893, 5.261, 11.848], [-1.835, 7.61, 12.041], [-6.152, 11.439, 12.137], [-8.229, 14.466, 12.209], [-6.667, 8.968, 12.218], [-10.946, 12.896, 12.313], [-3.608, 10.892, 12.259], [-0.657, 3.919, 12.304], [2.421, 5.371, 12.365], [-8.753, 12.152, 12.412], [1.425, 3.114, 12.426], [-4.58, 7.846, 12.425], [-5.614, 5.724, 12.592], [0.04, 6.281, 12.563], [-5.816, 13.627, 12.748], [-7.827, 10.419, 13.912], [-3.074, 8.836, 14.042], [-5.38, 9.725, 13.987], [-2.349, 3.188, 14.067], [-10.38, 11.277, 14.073], [0.034, 2.367, 14.103], [-1.519, 5.64, 14.088], [3.311, 3.997, 14.159], [-4.782, 12.057, 14.124], [-3.903, 6.418, 14.164], [-7.269, 12.808, 14.127], [0.918, 4.773, 14.191], [-9.539, 13.692, 14.224], [-0.643, 8.056, 14.197], [-6.321, 7.392, 14.208], [-6.355, 11.223, 15.828], [-7.927, 14.404, 15.892], [-1.547, 1.63, 15.868], [-3.114, 4.806, 15.854], [-4.715, 8.101, 15.823], [-9.514, 9.662, 15.814], [-11.168, 12.801, 15.919], [-0.767, 4.021, 15.86], [-2.331, 7.248, 15.878], [-3.921, 10.468, 15.837], [-7.142, 8.91, 15.852], [-8.757, 11.986, 15.865], [1.653, 3.22, 15.913], [0.072, 6.436, 15.884], [-5.524, 5.654, 15.872], [-7.933, 10.426, 17.617], [-9.54, 13.601, 17.589], [0.833, 4.823, 17.613], [-0.754, 8.052, 17.603], [-6.343, 7.272, 17.578], [-7.111, 12.802, 17.597], [3.256, 4.038, 17.621], [-2.348, 3.226, 17.652], [-3.922, 6.474, 17.58], [-5.532, 9.666, 17.623], [-4.721, 12.052, 17.603], [-10.31, 11.206, 17.618], [0.064, 2.435, 17.631], [-1.539, 5.642, 17.622], [-3.129, 8.876, 17.613], [-9.538, 9.637, 19.359], [-11.135, 12.826, 19.324], [-0.772, 4.037, 19.347], [-2.373, 7.266, 19.359], [-3.926, 10.446, 19.362], [-8.699, 12.054, 19.326], [1.681, 3.212, 19.329], [0.04, 6.442, 19.352], [-5.548, 5.66, 19.352], [-7.144, 8.823, 19.401], [-6.299, 11.254, 19.39], [-7.905, 14.43, 19.33], [-1.533, 1.627, 19.378], [-3.153, 4.876, 19.36], [-4.729, 8.044, 19.369], [-7.125, 12.91, 21.144], [3.315, 3.988, 21.061], [-2.385, 3.262, 21.078], [-3.949, 6.435, 21.148], [-5.493, 9.625, 21.093], [-10.326, 11.282, 21.059], [0.085, 2.405, 21.062], [-1.57, 5.674, 21.101], [-3.161, 8.826, 21.158], [-4.741, 12.065, 21.141], [-7.935, 10.515, 21.087], [-9.474, 13.613, 21.077], [0.841, 4.821, 21.064], [-0.757, 8.068, 21.136], [-6.313, 7.204, 21.14]]}}], "notes_on_the_results": {"notes": ["in cells 1, 2, 3 and 4 the two interfaces together are rich in the semiconductor's anions, as the search could choose among a face's endings and add atoms; a real contact with fewer to draw on could have another barrier", "in 3 of its 4 cells the two crystals have mixed, so the interface isn't abrupt: the barrier there is that of the mixed layer found, and not of the contact's own crystal and face, and the interface energy includes the heat of that reaction, as far as this thin cell and short search let it go", "the search could add or remove atoms at the chemical potentials given, as if from a reservoir, and the interface energy includes what that gained; had the two crystals been their only source, with pure elements left over or the alloy's proportions shifted, the same cells would give 0.66 J/m², or less if those elements reacted in turn", "along (001) this ordered alloy is a stack of pure planes, and the search tried only three of each face's four endings, so which parent compound's layer meets the contact, and a surplus of up to a plane, may come from that limit or from only a slight preference"]}, "run_times": ["structure search with the learned potential PET-MAD, 8 runs (155 to 224 atoms): 643 to 1,609 s each on 16 vCPUs (AMD EPYC, Intel Xeon).", "r²SCAN relaxation in our DFT code, 2 runs (183 to 216 atoms): 335 to 681 s each on 16 vCPUs (AMD EPYC, Intel Xeon).", "r²SCAN single point in our DFT code (183 atoms): 844 s on 60 vCPUs (AMD EPYC).", "r²SCAN relaxation in our DFT code, 2 runs (218 to 224 atoms): 190 to 405 s each on 60 vCPUs (AMD EPYC).", "r²SCAN single point in our DFT code, 3 runs (216 to 224 atoms): 153 to 301 s each on 60 vCPUs (AMD EPYC)."]}